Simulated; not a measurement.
{"material": "Fm-3m Co₂MnSn(111) on Fm-3m AcH₂(111)", "family": "joints between two conductors", "design": {"substrate": "AcH2", "film": "Co2MnSn", "fit": 1}, "method": "One abrupt interface between two stoichiometric slabs in vacuum, at 0 K, with the film strained to the substrate. Indices are on the axes of each space group's standard setting. Each crystal was relaxed beforehand in r²SCAN+rVV10 in VASP. The learned potential PET-MAD ranked its faces and endings, and with D3 chose the arrangement, and but for magnetic metals and some other magnets set the film's thinning and inner displacements and each slab's far face, which DFT holds as they are. r²SCAN+rVV10 in our DFT code (PAW, 480 eV, dipole correction) relaxed up to 6 Å on each side of the interface, and the same atoms of each slab alone, for up to three pairs of endings. The values are those of the pair with the highest work of separation less the cost of its two cuts, which is the potential's less what the bare slabs gain in DFT.", "check_against_measurements": {"summary": "The works were compared with published values for 30 pairs. The 6 pairs of solid elements, whose values rest on estimated surface energies, were 0.27 J/m² off (root mean square), but the 24 of a metal on a carbide, nitride or boride, mostly measured as liquid drops and then raised by 28% (the median by which the solid metals' calculated surface energies exceed their liquids' measured surface tensions), were 1.3 J/m² too high on average, and their differences hardly beat predicting none (1.15 against 1.26 J/m²). The work functions of 41 faces, nearly all of elements, were 0.31 eV off, and 0.11 eV too low on average. Works between other compounds, and the distance, are unchecked. About a fifth of the library was added after this comparison: most of its magnets, ordered alloys and semimetals, every crystal of over 24 atoms, and those with Pr, Nd or a noble gas.", "properties": {"work of separation": {"bar": "missed, with an error in a change of 1.18 J/m², against a bar of 0.45 and 1.44 for predicting no change", "least_change_taken_as_resolved": "1.45 J/m²"}, "contact potential": {"bar": "missed, with an error in a change of 0.41 eV, against a bar of 0.30 and 0.82 for predicting no change", "least_change_taken_as_resolved": "0.45 eV"}}}, "warnings": ["r²SCAN often makes a magnetic metal's moments too large, as it may Co₂MnSn's.", "Nothing tests how far the two crystals would react in time, or whether this interface could be grown. Other faces, endings or oxygen contents can give very different values."], "substrate": {"formula": "AcH2", "space_group": "Fm-3m", "lattice_lengths_A": [5.901, 5.901, 5.901], "face": "(111)", "cells_in_the_ending": 1, "outer_planes_before_relaxing": "H, Ac at 0.9 Å, H at 1.7 Å", "on_the_relaxed_bare_face": "each element's outermost atom lies at a depth of 0.0 Å for H and 1.0 Å for Ac", "bare_work_function_eV": 2.32}, "film": {"formula": "Co2MnSn", "space_group": "Fm-3m", "lattice_lengths_A": [5.935, 5.935, 5.935], "face": "(111)", "cells_in_the_ending": 1, "outer_planes_before_relaxing": "Co, Mn at 0.9 Å, Co at 1.7 Å, Sn at 2.6 Å", "on_the_relaxed_bare_face": "each element's outermost atom lies at a depth of 0.0 Å for Co, 0.8 Å for Mn and 2.5 Å for Sn", "note": "The lattice lengths are the unstrained crystal's, and the bare levels the strained film's.", "bare_work_function_eV": 4.14}, "fit": "1 cell of Co₂MnSn(111) on 1 of AcH₂(111), with [1-10] along [10-1], in 15.1 Å² and 28 atoms; the film is strained by −0.6% and −0.6% in the plane and +0.6% along its normal", "values": {"work_of_separation_J_per_m2": 2.49, "shortest_distance_across_A": 1.85, "contact_potential_eV": 1.82}, "standard_errors": {}, "definitions": {"work_of_separation_J_per_m2": "The energy to part the interface into two relaxed slabs, with the film still strained.", "shortest_distance_across_A": "The shortest distance between an atom of the substrate and one of the film.", "contact_potential_eV": "The film's work function less the substrate's, on the bare faces that join."}, "search": ["the learned potential PET-MAD, with D3's dispersion, relaxed 32 placings of 2 pairs of endings, and has a work of separation of 3.60 J/m² for this one", "AcH₂ ends, before relaxing and in one cell of its face, in H, Ac at 0.9 Å, H at 1.7 Å", "Co₂MnSn ends, before relaxing and in one cell of its face, in Co, Mn at 0.9 Å, Co at 1.7 Å, Sn at 2.6 Å", "the potential has no spin, and was given Ni in place of Co and Cr in place of Mn", "in the search, magnetic Co₂MnSn kept its bulk's structure throughout"], "other_endings": ["in the same DFT with Co₂MnSn ending in Sn, Co at 0.9 Å, Mn at 1.7 Å, Co at 2.6 Å, which ranks 0.50 J/m² behind: contact potential +2.40 eV and work of separation 2.08 J/m², with a bare work function of 4.72 eV for Co₂MnSn and Co–Ac nearest across (its joined cell's furthest atom, of H, moved 0.84 Å)"], "bonding": "shortest distance across 1.85 Å (Mn–H, the film's atom first); contacts within 1.17 times their covalent radii and 0.7 Å of both atoms' shortest: Mn–H 6.6 per nm² at 1.85 Å, Co–Ac 26.5 per nm² at 3.13–3.41 Å", "magnetism": ["bulk Co₂MnSn is ferromagnetic, with 1.0 µB on Co and 3.4 µB on Mn and 5.2 µB for each formula unit, which came lowest from 10 collinear starts in VASP's r²SCAN before it was relaxed, by 96 meV for each magnetic atom; longer and non-collinear orders weren't tried, and the real crystal's may differ", "in our DFT code's spheres, which differ from VASP's, its magnetic atoms nearest the interface have 2.9 µB on Mn and 1.6 µB on Co, against 3.4 µB on Mn and 1.8 µB on Co at the bare face; inside the slab they have 3.4 µB on Mn and 1.0 µB on Co", "with spins started as in the bulk, the joined cell has 22.5 µB, and its parts 22.1"], "moments_of_the_structures_atoms_bohr_magnetons": [0.0, 0.01, 0.0, 0.0, 0.01, 0.01, 0.01, 0.01, -0.0, 0.0, 0.01, 0.01, -0.08, 1.2, 3.43, 1.13, -0.06, 1.08, 3.37, 1.05, -0.05, 1.08, 3.43, 1.18, -0.05, 1.42, 2.87, 1.63], "structure": {"cell_A": [[4.173, 0.0, 0.0], [-2.086, 3.614, 0.0], [0.0, 0.0, 40.32]], "symbols": "H Ac H H Ac H H Ac H H Ac H Sn Co Mn Co Sn Co Mn Co Sn Co Mn Co Sn Co Mn Co", "substrate_atoms": 12, "positions_from_the_learned_potential_A": [[-0.01, 2.42, 7.37], [4.17, 0.0, 8.12], [2.07, 1.21, 8.93], [0.0, 0.01, 10.61], [2.09, 1.21, 11.49], [0.0, 2.41, 12.29], [2.09, 1.2, 13.99], [0.0, 2.41, 14.81], [2.08, 3.61, 15.65], [0.01, 2.41, 17.32], [-2.07, 3.6, 18.31], [2.1, 1.2, 19.18], [0.02, 2.4, 32.95], [-2.06, 3.6, 32.09], [2.11, 1.19, 31.23], [0.02, 2.4, 30.37], [-2.06, 3.6, 29.51], [2.11, 1.19, 28.64], [0.02, 2.4, 27.78], [-2.06, 3.6, 26.92], [2.11, 1.19, 26.06], [0.02, 2.4, 25.2], [-2.06, 3.6, 24.33], [2.11, 1.19, 23.47], [0.02, 2.4, 22.61], [-2.06, 3.6, 21.75], [2.11, 1.19, 20.88], [0.02, 2.4, 20.02]], "relaxed_positions_A": [[-0.01, 2.42, 7.37], [4.17, 0.0, 8.12], [2.07, 1.21, 8.93], [0.0, 0.01, 10.61], [2.09, 1.21, 11.49], [0.0, 2.41, 12.29], [2.09, 1.2, 13.99], [-0.0, 2.41, 14.86], [2.09, 3.61, 15.71], [-0.0, 2.41, 17.36], [-2.09, 3.61, 18.35], [2.09, 1.2, 19.29], [0.01, 2.4, 33.15], [-2.08, 3.61, 32.29], [2.09, 1.2, 31.43], [0.01, 2.4, 30.56], [-2.08, 3.61, 29.7], [2.09, 1.2, 28.84], [0.01, 2.4, 27.98], [-2.08, 3.61, 27.11], [2.09, 1.2, 26.25], [0.01, 2.4, 25.39], [-2.08, 3.61, 24.52], [2.09, 1.2, 23.67], [0.01, 2.41, 22.85], [-2.08, 3.61, 21.76], [2.09, 1.2, 21.13], [0.01, 2.41, 20.35]], "largest_force_eV_per_A": 0.023}, "run_times": ["structure search with the learned potential PET-MAD and D3 (28 atoms): 90 s on 16 vCPUs (AMD EPYC).", "r²SCAN+rVV10 relaxation of a slab in our DFT code, 3 runs (12 to 28 atoms): 42 to 3,161 s each on 16 vCPUs (AMD EPYC, Intel Xeon).", "r²SCAN+rVV10 single point of a slab in our DFT code, 3 runs (12 to 28 atoms): 12 to 1,232 s each on 16 vCPUs (AMD EPYC, Intel Xeon).", "r²SCAN+rVV10 relaxation of a slab in our DFT code, 2 runs (16 atoms): 105 to 114 s each on 16 vCPUs (AMD EPYC).", "r²SCAN+rVV10 single point of a slab in our DFT code, 2 runs (16 atoms): 45 to 117 s each on 16 vCPUs (AMD EPYC, Intel Xeon)."]}